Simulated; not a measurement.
{"formula": "Sr2RhPd4Sb3", "space_group": "P-4m2", "property": "orbital make-up of the electronic states", "method": {"name": "r²SCAN, with Löwdin's projections of the states", "program": "our DFT code", "known_error": "In our tests on 61 crystals, our DFT code and VASP agreed within 0.05 eV on a centre and 1 point on a share nine times in ten, but another choice of orbitals often changes a share by 10 to 60% of itself, and typically moves a centre by 0.1 eV, or by 0.3 for an early metal's d and 0.7 for a metal's p."}, "notes": ["Our DFT code projects the states on free atoms' orbitals, made orthogonal by Löwdin's method, and our own script averages over energy, so counts and shares are approximate.", "A shell's centre is the mean energy of the middle 80% of its filled states, over all its element's atoms, and its marks are the means around their 10% and 90% points. Its count includes its share of the bonds, so a formally empty shell has one too.", "Energies are from the Fermi level, and states are counted down to −12 eV, or −17 for Sb 5s and Sb 5p. A shell may have gaps between its marks, so its centre is a mean and needn't be a level. Weight in a distant band can pull a mark far out, and the centre too.", "Densities of states are of both spins, and are converged to about 5%, except beside narrow peaks and in dips. Those at the Fermi level are averaged over about 0.1 eV, so beside a steep edge they take in its tail.", "The rest of the states lies in shells that aren't named, such as most elements' outer s, or in no orbital, as between the atoms. Most metals' empty p shells aren't projected on, so their neighbours' counts and shares take in part of that weight.", "The empty d shell of Sr is projected on for the shares, and not for the counts.", "The d shell of Sr is wide enough to take in part of the neighbours' states, so its weight at the Fermi level can be too high.", "These states are calculated without spin–orbit coupling, which would split Sb 5p."], "values": {"filled_shells": {"Rh 4d": {"electrons_per_atom": 8.6, "centre_eV": -1.53, "lower_mark_eV": -3.7, "upper_mark_eV": -0.3}, "Pd 4d": {"electrons_per_atom": 9.4, "centre_eV": -3.26, "lower_mark_eV": -4.7, "upper_mark_eV": -1.5}, "Sb 5s": {"electrons_per_atom": 1.6, "centre_eV": -9.91, "lower_mark_eV": -10.6, "upper_mark_eV": -4.6}, "Sb 5p": {"electrons_per_atom": 3.7, "centre_eV": -3.41, "lower_mark_eV": -5.2, "upper_mark_eV": -0.6}}, "states_at_the_fermi_level_per_eV_per_atom": 0.7, "mean_states_per_eV_per_atom_in_ranges_from_the_fermi_level": {"−1.5 to 0 eV": 0.9, "−0.3 to 0 eV": 0.91, "0 to 0.3 eV": 0.61, "0 to 1.5 eV": 0.41}, "shares_at_the_fermi_level_percent": {"Rh 4d": 29, "Sb 5p": 26, "Pd 4d": 26, "Sr 4d": 10, "Sb 5s": 2, "the rest": 7}, "states_at_the_fermi_level_per_eV_per_atom_of_its_element": {"Sr 4d": 0.36, "Rh 4d": 2.01, "Pd 4d": 0.45, "Sb 5s": 0.048, "Sb 5p": 0.62}}, "structure": {"cell": {"a": 4.436, "c": 11.192}, "sites": [["Sr", "2g", 0, 0.5, 0.2411], ["Rh", "1a", 0, 0, 0], ["Pd", "1c", 0.5, 0.5, 0.5], ["Pd", "1d", 0, 0, 0.5], ["Pd", "2g", 0, 0.5, 0.8643], ["Sb", "1b", 0.5, 0.5, 0], ["Sb", "2g", 0, 0.5, 0.6317]], "relaxed_in": "r²SCAN", "starting_structure": "a calculated one from the Alexandria database"}, "ground_state": {"method": "r²SCAN", "program": "our DFT code", "energy_above_hull_meV_per_atom": 113, "magnetic_order": "none"}, "notes_on_the_results": {"notes": ["Within 1.5 eV of the Fermi level the density of states, per eV and atom and averaged over about 0.1 eV, is highest (1.11) at −1.35 eV. It stays above half of that from −1.73 to +0.23 eV, which reaches beyond those 1.5 eV. Within 1.5 eV of the Fermi level it is lowest (0.23) at +1.20 eV."]}, "run_times": {"this_property": ["Our DFT code, r²SCAN single point with density of states, 2 runs (10 atoms, 256 k-points, 1,350-point k-mesh for the density of states): 40 to 42 s each on 16 vCPUs (AMD EPYC).", "Of these, the runs added for the analysis of the shells (methods run: r²SCAN) used 11 vCPU-minutes.", "Of these, the runs added for the analysis of the Fermi level (methods run: r²SCAN) used 11 vCPU-minutes.", "A calculation may also rest on runs that weren't added for it."]}}